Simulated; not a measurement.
{"title": "Al in place of In, by its depth in InAs(001)-β2(2×4)", "sort": "surface segregation", "process": "epitaxy on InAs from the vapour, or its doping, pretreatment or contamination", "equation": "Al (deep) + In (shallow) → Al (shallow) + In (deep)", "surface": "InAs(001)-β2(2×4): two As dimers on top and one in a trench. It is clean.", "series": [{"series": "surface segregation, as the crystal changes (dopant: Al; its sublattice: cation sites; face: (001)-β2(2×4); cover: none)", "what_changes": "the crystal", "here": "InAs"}, {"series": "surface segregation, as the face changes (dopant: Al; its sublattice: cation sites; crystal: InAs; cover: none)", "what_changes": "the face", "here": "(001)-β2(2×4)"}, {"series": "surface segregation, as the dopant changes (its sublattice: cation sites; crystal: InAs; face: (001)-β2(2×4); cover: none)", "what_changes": "the dopant", "here": "Al"}], "method": {"slab": "The slab has 11 atomic layers, and was built at the bulk's r²SCAN+rVV10 lattice constants. Its lowest two layers are held, as is the underside's ending of H on three dangling bonds in four. The top's reconstruction and cover were chosen, and weren't tested against others. The dopant was relaxed from the lattice's sites. No other form, such as an interstitial, was searched for. For this record DFT relaxed all but the 56 held atoms of the slab's 188 (AlIn₇₅As₈₈H₂₄), in a periodic cell of 17.20 by 17.20 Å at 90° (2.96 nm²) that is 27.5 Å high.", "dft": "Plane-wave PAW DFT in our DFT code, with a cutoff of 510 eV (around which the plane waves fade out), the single k-point (0.25, 0.25), Gaussian smearing of 0.02 eV and a dipole correction. Structures were converged on r²SCAN+rVV10's own forces, to 0.03 eV/Å unless a doubt says otherwise, by our optimiser, in which a learned potential only chooses the next point. Each energy is then a single point with a search for lower electronic states, magnetic ones included. The values in HSE06-D3(BJ), rev-vdW-DF2 and RPBE are such single points on r²SCAN+rVV10's structures, and not those methods' own minima or saddles. RPBE has no dispersion term, so can put a state that dispersion binds, as it does a large adsorbed molecule, far too high.", "search": "Each slab was relaxed by DFT from the built lattice, with no search for rebuilt forms, so a lower form may exist."}, "known_errors": ["This sort of step missed our check against measurements. Against 6 measured segregation enthalpies on Si(001) and Ge(001), r²SCAN+rVV10 was off by 0.29 eV on average (53% of their mean size), and too low in 4. On the same structures the error was 0.30 eV (53%) in HSE06-D3(BJ), 0.26 eV (47%) in rev-vdW-DF2, 0.28 eV (51%) in RPBE. Of 9 differences over 0.3 eV between those cases, r²SCAN+rVV10 had the right sign in 8, and was off by 0.39 eV (72%) on average. The references are all one laboratory's, from growth that may not have reached equilibrium, and no compound was checked.", "On our structures, mostly of non-metals, VASP's single points repeated 133 of r²SCAN+rVV10's barriers to 0.008 eV on average (1% of their mean size), and 159 reaction energies to 0.012 eV (1%). A finer k-mesh moved such values by under 0.01 eV on average (under 1%), and by 0.17 eV at most.", "Segregation energies can depend more on the k-mesh than that average, where the dopant gives a carrier. A dopant can also give its carrier to the surface's own states, and its energy then needn't have levelled off by the deep reference's layer.", "Energies are electronic ones, extrapolated to no smearing, with no zero-point, thermal or entropy terms and no spin–orbit coupling. They hold for this slab and coverage, and the slab's size wasn't varied for this case."], "values": [{"quantity": "segregation energy to the second atomic layer (a fourfold site)", "definition": "The neutral slab's energy with the Al atom there, less that with it in the sixth atomic layer, so it's negative where the shallower site is favoured. There is one Al atom to 296 Å² of the face, so neither state is the dilute bulk's. Where a layer has several such sites, the lowest counts.", "eV": {"r²SCAN+rVV10": 0.24, "HSE06-D3(BJ)": 0.21, "rev-vdW-DF2": 0.25, "RPBE": 0.24}, "agreement": "The slab's 3 methods with dispersion agree on the sign, and span 0.04 eV, or 17% of r²SCAN+rVV10's value. RPBE, without dispersion, has the same sign as r²SCAN+rVV10."}, {"quantity": "segregation energy to the second atomic layer (a threefold site)", "definition": "As for the value before, at this site.", "eV": {"r²SCAN+rVV10": 0.41, "HSE06-D3(BJ)": 0.42, "rev-vdW-DF2": 0.41, "RPBE": 0.41}, "agreement": "The slab's 3 methods with dispersion agree on the sign, and span 0.01 eV, or 2% of r²SCAN+rVV10's value. RPBE, without dispersion, has the same sign as r²SCAN+rVV10."}, {"quantity": "segregation energy to the fourth atomic layer", "definition": "As for the value before, at this site.", "eV": {"r²SCAN+rVV10": -0.01, "HSE06-D3(BJ)": -0.03, "rev-vdW-DF2": -0.02, "RPBE": -0.04}, "agreement": "The slab's 3 methods with dispersion agree on the sign, and span 0.02 eV."}], "states": {"about": "All of these are r²SCAN+rVV10's, unless a key names another method. An atom's number is its place in the cell, and a bonded neighbour is any atom within about 1.3 times the sum of the covalent radii, which at a saddle can be a mere contact. Bader's charges are left out where their basins were doubtful, and on a slab with covalent bonds between like atoms, where their signs can mislead. Löwdin's are on another scale, and are too positive by the electrons that their orbitals miss, as their mean shows. A slab's gap and edges are those of the whole thin slab at its k-points, surface states and underside included, so they aren't the material's own. Those points omit Γ, so they can overstate even the slab's gap, and serve only to compare states. The dipole is the whole cell's, and is positive where its positive end is on top.", "each": [{"state": "Al in the second atomic layer (a fourfold site)", "formula": "AlIn₇₅As₈₈H₂₄", "forms_relaxed_by_dft": 1, "bonded_neighbours_Å": {"Al13": "As30 2.45, As3 2.53, As4 2.53, As26 2.60"}, "loewdin_charges_e": {"Al13": 0.3, "mean of all atoms": 0.02}, "gap_eV": {"r²SCAN+rVV10": 1.09, "HSE06-D3(BJ)": 1.43}, "band_edges_from_the_vacuum_eV": {"r²SCAN+rVV10": {"highest_filled": -5.31, "lowest_empty": -4.22}, "HSE06-D3(BJ)": {"highest_filled": -5.49, "lowest_empty": -4.06}}, "dipole_e_Å": -0.65, "positions_Å": "As3 4.60 7.26 22.15; As4 8.48 7.26 22.15; Al13 6.54 6.77 20.60; As26 6.54 4.43 19.47; As30 6.55 8.52 18.89"}, {"state": "Al in the second atomic layer (a threefold site)", "formula": "AlIn₇₅As₈₈H₂₄", "forms_relaxed_by_dft": 2, "bonded_neighbours_Å": {"Al17": "As6 2.41, As31 2.41, As35 2.49"}, "loewdin_charges_e": {"Al17": 0.42, "mean of all atoms": 0.02}, "gap_eV": {"r²SCAN+rVV10": 1.09, "HSE06-D3(BJ)": 1.43}, "band_edges_from_the_vacuum_eV": {"r²SCAN+rVV10": {"highest_filled": -5.32, "lowest_empty": -4.23}, "HSE06-D3(BJ)": {"highest_filled": -5.5, "lowest_empty": -4.07}}, "dipole_e_Å": -0.66, "positions_Å": "As6 8.77 9.95 22.12; Al17 10.17 10.53 20.25; As31 10.96 8.69 18.91; As35 10.81 12.75 19.31"}, {"state": "Al in the fourth atomic layer", "formula": "AlIn₇₅As₈₈H₂₄", "forms_relaxed_by_dft": 4, "bonded_neighbours_Å": {"Al47": "As30 2.44, As59 2.47, As63 2.47, As31 2.49"}, "loewdin_charges_e": {"Al47": 0.35, "mean of all atoms": 0.02}, "gap_eV": {"r²SCAN+rVV10": 1.09, "HSE06-D3(BJ)": 1.43}, "band_edges_from_the_vacuum_eV": {"r²SCAN+rVV10": {"highest_filled": -5.3, "lowest_empty": -4.21}, "HSE06-D3(BJ)": {"highest_filled": -5.48, "lowest_empty": -4.05}}, "dipole_e_Å": -0.63, "positions_Å": "As30 6.66 8.60 18.79; As31 10.80 8.62 18.74; Al47 8.69 8.60 17.43; As59 8.69 6.49 16.15; As63 8.68 10.71 16.14"}, {"state": "Al in the sixth atomic layer", "formula": "AlIn₇₅As₈₈H₂₄", "forms_relaxed_by_dft": 6, "bonded_neighbours_Å": {"Al79": "As64 2.44, As99 2.47, As63 2.48, As95 2.49"}, "loewdin_charges_e": {"Al79": 0.37, "mean of all atoms": 0.02}, "gap_eV": {"r²SCAN+rVV10": 1.09, "HSE06-D3(BJ)": 1.43}, "band_edges_from_the_vacuum_eV": {"r²SCAN+rVV10": {"highest_filled": -5.3, "lowest_empty": -4.2}, "HSE06-D3(BJ)": {"highest_filled": -5.48, "lowest_empty": -4.05}}, "dipole_e_Å": -0.63, "positions_Å": "As63 8.82 10.83 15.98; As64 12.84 10.80 15.91; Al79 10.82 10.77 14.52; As95 10.83 8.68 13.17; As99 10.89 12.82 13.15"}]}, "run_times": ["r²SCAN+rVV10 relaxation in our DFT code, with the learned potential PET-MAD choosing the steps, 13 runs (188 atoms): 338 to 429 s each on 16 vCPUs (AMD EPYC).", "a run of our DFT code that needed more memory, 17 runs (188 atoms): 189 to 305 s each on 16 vCPUs (AMD EPYC).", "r²SCAN+rVV10 single point in our DFT code, with a search for lower electronic states, 13 runs (188 atoms): 224 to 304 s each on 32 vCPUs (AMD EPYC).", "rev-vdW-DF2 single point in our DFT code, with a search for lower electronic states, 4 runs (188 atoms): 157 to 178 s each on 32 vCPUs (AMD EPYC).", "RPBE single point in our DFT code, with a search for lower electronic states, 4 runs (188 atoms): 328 to 357 s each on 16 vCPUs (AMD EPYC).", "HSE06-D3(BJ) single point in our DFT code, with a search for lower electronic states, 2 runs (188 atoms): 60 s each on one H200.", "HSE06-D3(BJ) single point in our DFT code, with a search for lower electronic states, 2 runs (188 atoms): 66 to 70 s each on one H100."]}